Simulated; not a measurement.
{"formula": "Cs3NbF8", "space_group": "P6_3mc", "property": "electric field gradients and quadrupole couplings", "method": {"name": "r²SCAN", "program": "dft", "known_error": "In our tests on 74 crystals, 83 quadrupole couplings of various elements lay typically 10% from the measured ones, and within 25% four times in five, though small ones can be far off."}, "notes": ["The gradients are for atoms at rest. Vzz is the tensor's principal value of largest size. A coupling is the size of eQVzz/h, for the isotope's tabulated quadrupole moment Q (Stone, IAEA, INDC(NDS)-0833, 2021). A site's number counts its element's sites in the structure's order.", "The remaining notes are on the crystal's structure and ground state.", "The gap of a halide in r²SCAN is typically 25 to 35% too narrow, by our tests."], "structure": {"cell": {"a": 8.955, "c": 6.939}, "sites": [["Cs", "6c", 0.1588, 0.8412, 0], ["Nb", "2b", "1/3", "2/3", 0.4961], ["F", "2a", 0, 0, 0.2534], ["F", "2b", "1/3", "2/3", 0.7791], ["F", "6c", 0.2113, 0.7887, 0.5675], ["F", "6c", 0.4298, 0.5702, 0.3116]], "relaxed_in": "r²SCAN", "starting_structure": "a guess, made by putting other elements into another crystal's structure, and relaxing or resizing it with learned potentials"}, "values": {"sites": {"Cs": {"Vzz_1e21_V_per_m2": -5.07, "asymmetry": 0.14, "isotope": "133Cs", "quadrupole_coupling_size_MHz": 0.42, "highest_NQR_line_MHz": 0.09}, "Nb": {"Vzz_1e21_V_per_m2": -4.93, "asymmetry": 0.0, "Vzz_axis": "along c (towards a neighbouring F)", "isotope": "93Nb", "quadrupole_coupling_size_MHz": 38.2, "highest_NQR_line_MHz": 6.36}, "F1": {"Vzz_1e21_V_per_m2": -0.71, "asymmetry": 0.0}, "F2": {"Vzz_1e21_V_per_m2": 9.29, "asymmetry": 0.0}, "F3": {"Vzz_1e21_V_per_m2": 7.78, "asymmetry": 0.65}, "F4": {"Vzz_1e21_V_per_m2": 7.84, "asymmetry": 0.2}}}, "ground_state": {"method": "r²SCAN", "program": "dft", "energy_above_hull_meV_per_atom": 0, "magnetic_order": "none"}, "notes_on_the_results": {"notes": ["By Löwdin's projections, Nb's d orbitals hold 2.64 electrons, and dxy + dx²−y² − (dxz + dyz)/2 − dz² is −0.03, with z along the axis of Vzz. These counts move charge from anions to cations, so they compare only between sites with like neighbours, and to about 0.03 electron. A positive imbalance makes Vzz more positive, but uneven p orbitals, which aren't counted, often outweigh it."]}, "run_times": {"this_property": ["r²SCAN single point with electric field gradients (24 atoms, 150 k-points): 68 s on 4 vCPUs (Intel Xeon).", "r²SCAN single point (24 atoms, 150 k-points): 2.0 min on 4 vCPUs (Intel Xeon).", "Together these used 13 vCPU-minutes."]}}